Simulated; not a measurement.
{"series": "Al(CH3)2* + MoO2I2* → Al(CH3)2I* + MoO2I*, on the clean faces of conductors", "what_changes": "the face", "about": "These values are gathered from the members' own records, and the series may have further members that aren't given here. A pair of members is compared in the methods that have both. The methods disagree on it if two put it in opposite orders, each by more than any stated margin, and it's otherwise too close to tell if one is within that margin. Signs are counted likewise. A percentage is null where the mean size is within the margin. Agreement between methods doesn't show that they're right.", "quantities": [{"quantity": "the reaction's energy, in eV", "methods_and_checks": ["Plane-wave PAW DFT. rev-vdW-DF2 made the structures and vibrations, from starts that learned potentials proposed, and r²SCAN+rVV10, optB88-vdW and RPBE are single points on those structures. optB88-vdW is close kin to rev-vdW-DF2, so their agreement shows little, and RPBE has no dispersion, so it binds large fragments too weakly. A star marks what is adsorbed. Each fragment is alone in its cell on a clean face, where a film that grows is crowded and rough. Energies are electronic, with no zero-point energy unless they say so. Against 9 binding energies of H, O and small molecules on Ru, Rh and Ir, derived from measurements, the mean absolute error was 0.33 eV (29% of the mean size) in rev-vdW-DF2, 0.49 (43%) in r²SCAN+rVV10, 0.33 (29%) in optB88-vdW and 0.29 (25%) in RPBE. In rev-vdW-DF2, all of them were too strong. RPBE's error is mostly that of NH₃ and two alkanes, which it binds too weakly or not at all. In rev-vdW-DF2, 7 differences between them of over 0.2 eV (0.61 on average) were 25% off, and 100% had the right sign. So rev-vdW-DF2 missed our pass mark (0.2 eV and 25%, with differences under 50% off and 85% right in sign). Trends between faces are barely tested. No measured case had a halogen, a precursor or a large ligand, or was on Mo or a compound. In all 26 whole reactions that were checked against tabulated enthalpies (of metal halides, carbonyls and RuO₄), all four methods put the way from the gaseous precursor to the film too far uphill, by a mean 1.6 to 1.9 eV a molecule (47% to 57% of the mean size). Their spread doesn't show this error, and how it's shared among the steps is unknown."], "members": [{"member": "Mo(111)", "note": "MoO2I2* is 0.21 eV higher in rev-vdW-DF2 in the lowest pose found with no bond past the usual limit. MoO2I* has a pose 0.33 eV lower in rev-vdW-DF2 that counts as broken, though its Mo–I distance is only 3.57 Å, so its energy depends on where a bond is taken to end.", "rev-vdW-DF2": 0.34, "r²SCAN+rVV10": 0.37, "optB88-vdW": 0.3, "RPBE": 0.2}, {"member": "Mo(321)", "rev-vdW-DF2": 0.47, "r²SCAN+rVV10": 0.48, "optB88-vdW": 0.43, "RPBE": 0.62}], "agreement": {"margin": 0.05, "all methods but RPBE": {"on_each_member's_sign": {"agree": 2, "disagree": 0}, "on_each_pair's_order": {"agree": 1, "disagree": 0}}, "all methods": {"on_each_member's_sign": {"agree": 2, "disagree": 0}, "on_each_pair's_order": {"agree": 1, "disagree": 0}}, "r²SCAN+rVV10 against rev-vdW-DF2": {"on_each_member's_sign": {"agree": 2, "disagree": 0}, "on_each_pair's_order": {"agree": 1, "disagree": 0}, "mean_difference": 0.02, "mean_absolute_difference_as_percent_of_the_mean_size": 4.9, "mean_absolute_difference_in_changes_between_members_as_percent_of_their_mean_size": 15.4}, "optB88-vdW against rev-vdW-DF2": {"on_each_member's_sign": {"agree": 2, "disagree": 0}, "on_each_pair's_order": {"agree": 1, "disagree": 0}, "mean_difference": -0.04, "mean_absolute_difference_as_percent_of_the_mean_size": 9.9, "mean_absolute_difference_in_changes_between_members_as_percent_of_their_mean_size": 0.0}, "RPBE against rev-vdW-DF2": {"on_each_member's_sign": {"agree": 2, "disagree": 0}, "on_each_pair's_order": {"agree": 1, "disagree": 0}, "mean_difference": 0.005, "mean_absolute_difference_as_percent_of_the_mean_size": 35.8, "mean_absolute_difference_in_changes_between_members_as_percent_of_their_mean_size": 223.1}}}, {"quantity": "the barrier, as the rise from the reactants to the highest of them, the top and the products, in eV", "methods_and_checks": ["Plane-wave PAW DFT. rev-vdW-DF2 made the structures and vibrations, from starts that learned potentials proposed, and r²SCAN+rVV10, optB88-vdW and RPBE are single points on those structures. optB88-vdW is close kin to rev-vdW-DF2, so their agreement shows little, and RPBE has no dispersion, so it binds large fragments too weakly. A star marks what is adsorbed. Each fragment is alone in its cell on a clean face, where a film that grows is crowded and rough. Energies are electronic, with no zero-point energy unless they say so. Against 15 barriers of small molecules on Ru, Rh, Ir and NiAl, derived from measurements (three are those of functionals that match molecular beams, one of them RPBE), the mean absolute error was 0.41 eV (46% of the mean size) in rev-vdW-DF2, 0.50 (55%) in r²SCAN+rVV10, 0.35 (39%) in optB88-vdW and 0.16 (18%) in RPBE. On average rev-vdW-DF2 put the 7 from the gas 0.56 eV (77%) too low, the 5 splittings on the surface 0.29 eV (31%) too low and the 3 recombinations 0.28 eV (22%) too high. In rev-vdW-DF2, 29 differences between them of over 0.2 eV (0.87 on average) were 58% off, and 86% had the right sign. So rev-vdW-DF2 missed our pass mark (0.2 eV and 25%, with differences under 50% off and 85% right in sign). RPBE met it. Trends between faces are barely tested. No measured case had a halogen, a precursor or a large ligand, or was on Mo or a silicide. In all 26 whole reactions that were checked against tabulated enthalpies (of metal halides, carbonyls and RuO₄), all four methods put the way from the gaseous precursor to the film too far uphill, by a mean 1.6 to 1.9 eV a molecule (47% to 57% of the mean size). Their spread doesn't show this error, and how it's shared among the steps is unknown."], "members": [{"member": "Mo(111)", "note": "On the lowest proposed path DFT couldn't converge this step's saddle, so the barrier is only an estimate, which may be too high or too low. MoO2I2* is 0.21 eV higher in rev-vdW-DF2 in the lowest pose found with no bond past the usual limit. MoO2I* has a pose 0.33 eV lower in rev-vdW-DF2 that counts as broken, though its Mo–I distance is only 3.57 Å, so its energy depends on where a bond is taken to end. ", "r²SCAN+rVV10": 1.65, "optB88-vdW": 1.54, "RPBE": 1.69}, {"member": "Mo(321)", "note": "On the lowest proposed path DFT couldn't converge this step's saddle, so the barrier is only an estimate, which may be too high or too low. ", "rev-vdW-DF2": 0.47, "r²SCAN+rVV10": 0.48, "optB88-vdW": 0.43, "RPBE": 0.62}]}]}